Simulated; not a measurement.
{"formula": "Y2ScSbO7", "space_group": "Imma", "property": "large polarons", "method": {"name": "r²SCAN, by Fröhlich's model and Feynman's solution of it, from the band masses, the Born charges and the vibrations at Γ", "program": "dft", "known_error": "In our tests on six simple semiconductors and halides, the electrons' coupling lay within 20% of the value that follows from measurements in five (listed by Devreese, arXiv:cond-mat/0004497) and was half of it in CuCl (whose measured phonon we took from memory), and holes, edges of d or f bands and compounds of Pb, Bi or Po weren't tested."}, "notes": ["Spin–orbit coupling is left out. Where an edge is made of the levels of Sb, other than s levels, it can change that carrier's mass severalfold, and the other values change with the mass.", "Masses are in electron masses, at the polar phonons' energy from each band edge, and α is the Fröhlich coupling. The model leaves out short-range forces, which can trap a carrier whatever its α.", "Here k is in the reciprocal vectors of the cell that is given.", "The remaining notes are on the crystal's structure and ground state.", "The gap in r²SCAN is typically 20 to 30% too narrow, by our tests."], "structure": {"cell": {"a": 7.274, "b": 7.374, "c": 10.327}, "sites": [["Y", "4a", 0, 0, 0], ["Y", "4c", 0.25, 0.25, 0.25], ["Sc", "4d", 0.25, 0.25, 0.75], ["Sb", "4b", 0, 0, 0.5], ["O", "4e", 0, 0.25, 0.1293], ["O", "4e", 0, 0.25, 0.4281], ["O", "4e", 0, 0.25, 0.8495], ["O", "16j", 0.2006, 0.0291, 0.6255]], "relaxed_in": "r²SCAN", "starting_structure": "a guess, made by putting other elements into another crystal's structure, and relaxing or resizing it with learned potentials"}, "values": {"electron_frohlich_coupling": 2.23, "electron_polaron_binding_meV": 151, "electron_polaron_mass_m_e": 0.88, "hole_frohlich_coupling": 3.47, "hole_polaron_binding_meV": 239, "hole_polaron_mass_m_e": 3.2, "mean_longitudinal_polar_phonon_meV": 66}, "ground_state": {"method": "r²SCAN", "program": "dft", "energy_above_hull_meV_per_atom": 0, "magnetic_order": "none"}, "notes_on_the_results": {"notes": ["ε∞ is 4.06 and ε₀ is 21.3, and 1/ε∞ − 1/ε₀, as a mean over directions, is 0.199. The longitudinal polar modes that screen most lie between 33 and 91 meV.", "Electrons, at Γ: the conductivity mass is 0.57, and α uses ⟨√m⟩² = 0.57. Summed over the polar modes, α is 2.23, and with a mean phonon of 66 meV the length √(ħ/2mω) is 10.1 Å. The polaron is bound by 151 meV, and its mass is 0.88.", "Holes, at the zone-boundary point k = (0, 0, 1): the conductivity mass is 1.1, and α uses ⟨√m⟩² = 1.4. Summed over the polar modes, α is 3.47, and with a mean phonon of 66 meV the length √(ħ/2mω) is 6.5 Å. The polaron is bound by 239 meV, and its mass is 3.2. With the band's anisotropy, the coupling is taken to add to the polaron's mass as α = 4.29 would in a round band. By direction and band, the masses run from about 0.56 to 3.9 or more, so one mass stands for them only roughly."]}, "run_times": {"this_property": ["r²SCAN DFPT Γ-point phonons, permittivity and Born charges with their ground state (22 atoms, 45 k-points, further k-points of its own for the field's response): 49 s on 16 vCPUs (AMD EPYC).", "r²SCAN single point with band energies, 2 runs (22 atoms, 45 k-points, bands at 56 k-points): 7 to 10 s each on 16 vCPUs (AMD EPYC).", "Together these used 18 vCPU-minutes."]}}